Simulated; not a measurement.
{"formula": "Ba2Au4InGe3", "space_group": "P-4m2", "property": "relaxed structure and formation energy", "method": {"name": "r²SCAN", "program": "our DFT code", "known_error": "On alloys and other crystals with few anions or none in our tests, it missed measured formation enthalpies by 0.05 eV per atom and volumes by 1.5% on average. Its competing phases and elements may have used any of our builds. Put on one zero, their energies agreed within 0.13 meV per atom in nine of ten, but about one magnetic run in fifty ended in another state."}, "notes": ["A learned potential took the relaxation's first steps, and DFT finished it. No distortion of lower symmetry was looked for, except any that an order of spins or orbitals brings, so the crystal may be unstable against one.", "The values with spin–orbit coupling rest on a further run, with no atom moved. All the others leave it out. In our tests on six compounds, our DFT code and VASP differed by 0.01 eV per atom on average in the coupling's effect on the formation energy.", "The hull is built from a list of measured and predicted phases of these elements, in the same method. Most of those were relaxed by a learned potential and then loosely by DFT, which in a few left the potential's cell as it was.", "In our tests the cohesive energies of 22 transition metals missed by 0.4 eV per atom on average, and a compound carries its elements' errors in proportion.", "The states at the Fermi level are averaged over about 0.1 eV.", "A label such as Au1 counts that element's sites, in the structure's order.", "The formation energy is relative to bcc Ba, fcc Au, tetragonal In and diamond Ge.", "Our list of phases has no other structure of this formula, so none was compared."], "structure": {"cell": {"a": 4.647, "c": 10.907}, "sites": [["Ba", "2g", 0, 0.5, 0.2402], ["Au", "1a", 0, 0, 0], ["Au", "1b", 0.5, 0.5, 0], ["Au", "2g", 0, 0.5, 0.6381], ["In", "1c", 0.5, 0.5, 0.5], ["Ge", "1d", 0, 0, 0.5], ["Ge", "2g", 0, 0.5, 0.8775]], "relaxed_in": "r²SCAN", "before_relaxation": {"source": "a calculated one from the Alexandria database", "space_group": "P-4m2", "cell": {"a": 4.695, "c": 11.059}, "sites": [["Ba", "2g", 0, 0.5, 0.2404], ["Au", "1a", 0, 0, 0], ["Au", "1b", 0.5, 0.5, 0], ["Au", "2g", 0, 0.5, 0.6397], ["In", "1c", 0.5, 0.5, 0.5], ["Ge", "1d", 0, 0, 0.5], ["Ge", "2g", 0, 0.5, 0.8788]]}}, "values": {"formation_energy_eV_per_atom": -0.555, "energy_above_hull_meV_per_atom": 14, "cohesive_energy_eV_per_atom": 3.74, "band_gap_eV": 0.0, "states_at_fermi_level_per_eV_per_atom": 0.42, "unenhanced_sommerfeld_coefficient_mJ_per_K2_per_mol_of_atoms": 0.99, "density_g_per_cm3": 9.84, "volume_Å3_per_atom": 23.55, "magnetic_order": "none", "formation_energy_with_spin_orbit_eV_per_atom": -0.567, "band_gap_with_spin_orbit_eV": 0.0, "states_at_fermi_level_with_spin_orbit_per_eV_per_atom": 0.42, "dimensions_of_bonding": 3, "is_polar": false, "nearest_neighbours_Å": {"Au–Ge": 2.61, "Au–In": 2.77, "Ba–Au": 3.5}, "neighbours": {"Ba": "8 Au (4 at 3.50 and 4 at 3.54 Å), 6 Ge (4 at 3.53 and 2 at 3.66 Å) and 2 In at 3.66 Å [1 more Ge at 3.96 Å]", "Au1 and Au2": "4 Ge at 2.68 Å, 4 Au at 3.29 Å and 4 Ba at 3.50 Å", "Au3": "3 Ge (1 at 2.61 and 2 at 2.77 Å), 2 In at 2.77 Å and 4 Ba at 3.54 Å", "In": "4 Au at 2.77 Å, 4 Ge at 3.29 Å and 4 Ba at 3.66 Å [distorted cuboctahedron]", "Ge1": "4 Au at 2.77 Å, 4 In at 3.29 Å and 4 Ba at 3.66 Å [distorted cuboctahedron]", "Ge2": "5 Au (1 at 2.61 and 4 at 2.68 Å) and 4 Ba at 3.53 Å [1 more Ba at 3.96 Å]"}, "lowest_mixture_of_other_formulas": [{"formula": "BaAu2InGe", "space_group": "P4/nmm", "share_of_atoms": 0.5, "formation_energy_eV_per_atom": -0.603, "structure_is_from": "OQMD"}, {"formula": "BaAu3Ge", "space_group": "P4/nmm", "share_of_atoms": 0.289, "formation_energy_eV_per_atom": -0.582, "structure_is_by_analogy": true}, {"formula": "Ba4Au3Ge20", "space_group": "Pm-3n", "share_of_atoms": 0.152, "formation_energy_eV_per_atom": -0.365, "structure_is_from": "the Materials Project"}, {"formula": "Ba2AuGe3", "space_group": "Fmmm", "share_of_atoms": 0.059, "formation_energy_eV_per_atom": -0.731, "structure_is_from": "OQMD"}], "energy_above_that_mixture_meV_per_atom": 14}, "notes_on_the_results": {"notes": ["No lower state came from starting with parallel or opposed spins."]}, "run_times": {"relaxation_and_ground_state": ["The learned potential PET-MAD, first guess at the structure, which DFT may not use (10 atoms): 9 s on 4 vCPUs (Intel Xeon).", "Our DFT code, r²SCAN single point, 10 runs: from 10 s (10 atoms, 75 k-points, spin-polarised) to 59 s (20 atoms, 64 k-points, spin-polarised, light settings) on 4 vCPUs (AMD EPYC), summing to 4.6 min.", "Our DFT code, r²SCAN single point (20 atoms, 64 k-points, spin-polarised, light settings): 26 s on 16 vCPUs (AMD EPYC).", "Our DFT code, r²SCAN relaxation (10 atoms, 192 k-points, 4 steps): 8 s on 16 vCPUs (AMD EPYC).", "Our DFT code, r²SCAN single point with band energies (10 atoms, 196 k-points, bands at 111 k-points): 24 s on 16 vCPUs (AMD EPYC).", "Our DFT code, r²SCAN single point with density of states (10 atoms, 147 k-points, 1,176-point k-mesh for the density of states): 19 s on 16 vCPUs (AMD EPYC).", "Our DFT code, r²SCAN+SOC single point with density of states (10 atoms, 147 k-points, 1,176-point k-mesh for the density of states): 60 s on 16 vCPUs (AMD EPYC).", "Together these used 56 vCPU-minutes."]}}